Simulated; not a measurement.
{"formula": "La3As5O12", "space_group": "I-43m", "property": "large polarons", "method": {"name": "r²SCAN, by Fröhlich's model and Feynman's solution of it, from the band masses, the Born charges and the vibrations at Γ", "program": "dft", "known_error": "In our tests on six simple semiconductors and halides, the electrons' coupling lay within 20% of the value that follows from measurements in five (listed by Devreese, arXiv:cond-mat/0004497) and was half of it in CuCl (whose measured phonon we took from memory), and holes, edges of d or f bands and compounds of Pb, Bi or Po weren't tested."}, "notes": ["Spin–orbit coupling is left out. Where an edge is made of the levels of As, other than s levels, it can change that carrier's mass severalfold, and the other values change with the mass.", "Masses are in electron masses, at the polar phonons' energy from each band edge, and α is the Fröhlich coupling. The model leaves out short-range forces, which can trap a carrier whatever its α.", "Here k is in the reciprocal vectors of the cell that is given.", "The remaining notes are on the crystal's structure and ground state.", "The gap in r²SCAN is typically 20 to 30% too narrow, by our tests."], "caution": "Some of these results are doubtful; see the notes after them.", "values": {"electron_frohlich_coupling": null, "electron_polaron_binding_meV": null, "electron_polaron_mass_m_e": null, "hole_frohlich_coupling": null, "hole_polaron_binding_meV": null, "hole_polaron_mass_m_e": null, "mean_longitudinal_polar_phonon_meV": null}, "structure": {"cell": {"a": 10.937}, "sites": [["La", "12d", 0.25, 0.5, 0], ["As", "8c", 0.2556, 0.2556, 0.2556], ["As", "12e", 0.2852, 0, 0], ["O", "24g", 0.0883, 0.0883, 0.3854], ["O", "24g", 0.1421, 0.1421, 0.6745]], "relaxed_in": "r²SCAN", "starting_structure": "a guess, made by putting other elements into a known structure and scaling its cell"}, "ground_state": {"method": "r²SCAN", "program": "dft", "energy_above_hull_meV_per_atom": 88, "magnetic_order": "none"}, "notes_on_the_results": {"notes": ["A vibration at Γ is imaginary, at 131i cm⁻¹, so the crystal would distort. That vibration's kinetic energy is 79% As and 15% O.", "ε∞ is 4.15. What follows is for the undistorted crystal, and leaves out any vibration that stays imaginary with the long wave's own field. By the others, 1/ε∞ − 1/ε₀, as a mean over directions, is 1.07, which is over 1/ε∞, as it can be only in an unstable crystal. The longitudinal polar modes that screen most lie between 3 and 59 meV. One mean stands for them only roughly. Of all this, only ε∞ counts as a value.", "Electrons, at H: the conductivity mass is 1.4, and α uses ⟨√m⟩² = 1.4. Summed over the polar modes, α is 73.46, and with a mean phonon of 6 meV the length √(ħ/2mω) is 21.6 Å. The polaron is bound by 3260 meV, and its mass is 840000. The polaron's binding and mass are unsure, since so strongly coupled a carrier may well trap itself and hop, which a large polaron's model doesn't describe. None of these numbers for the electrons counts as a value, since the crystal would distort.", "Holes, at a point near k = (0.2, 0.2, 0.13): the conductivity mass is 8.8, and α uses ⟨√m⟩² = 11. Summed over the polar modes, α is 203.83, and with a mean phonon of 6 meV the length √(ħ/2mω) is 7.8 Å. The polaron is bound by 25000 meV, and its mass is 570000000. With the band's anisotropy, the coupling is taken to add to the polaron's mass as α = 238.93 would in a round band. By direction and band, the masses run from about 5.7 to 29 or more, so one mass stands for them only roughly. The polaron's binding and mass are unsure, since so strongly coupled a carrier may well trap itself and hop, which a large polaron's model doesn't describe. None of these numbers for the holes counts as a value, since the crystal would distort.", "The remaining notes are on the crystal's structure and ground state.", "Another structure of this formula, one built by analogy with a form of Gd₃As₅O₁₂, in space group R3m, lies 14 meV per atom below the crystal."]}, "run_times": {"this_property": ["r²SCAN DFPT Γ-point phonons, permittivity and Born charges with their ground state (40 atoms, 3×3×3 k-mesh, further k-points of its own for the field's response): 67 s on 16 vCPUs (AMD EPYC).", "r²SCAN single point with band energies, 2 runs (40 atoms, 3×3×3 k-mesh): 54 s (bands at 49 k-points) and 3.2 min (bands at 190 k-points) on 16 vCPUs (Intel Xeon).", "r²SCAN single point with band energies (40 atoms, 3×3×3 k-mesh, bands at 1 k-point): 19 s on 4 vCPUs (Intel Xeon).", "Together these used 84 vCPU-minutes."]}}